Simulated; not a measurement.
{"formula": "Ba3Sr2Au", "space_group": "Immm", "property": "magnetic moments under pressure", "method": {"name": "r²SCAN, from cells of slightly less and more volume with the shape and atoms relaxed, at 0 K", "program": "dft", "known_error": "In our tests of r²SCAN on three strongly magnetic metals, the net moment's fall with pressure was within 12% of the measured one in two of them, but three times too small in YFe₂, and in 29 crystals whose d ln m/d ln V was 1 or more, another meta-GGA found no magnetic order in half, and typically differed by a factor of two in the rest."}, "notes": ["The values leave out spin–orbit coupling."], "caution": "Some of these results are doubtful; see the notes after them.", "values": {"log_moment_slope_with_log_volume": 0.96, "hydrostatic_bulk_modulus_GPa": 11.8}, "structure": {"cell": {"a": 4.566, "b": 6.455, "c": 22.724}, "sites": [["Ba", "2a", 0, 0, 0], ["Ba", "4i", 0, 0, 0.3975], ["Sr", "4i", 0, 0, 0.2045], ["Au", "2d", 0.5, 0, 0.5]], "relaxed_in": "r²SCAN", "starting_structure": "a calculated one from the Alexandria database"}, "ground_state": {"method": "r²SCAN", "program": "dft", "energy_above_hull_meV_per_atom": 37, "magnetic_order": "ferromagnetic", "kind_of_order_is_decided_in_this_method": false}, "notes_on_the_results": {"notes": ["With 2% less and more volume (steps of 0.02 in ln V), and the shape and atoms relaxed, in the same magnetic order, the pressure changes by +0.24 and −0.23 GPa, which is a bulk modulus of 11.8 GPa. Each 1% of volume changes a by 0.40%, b by 0.20% and c by 0.39%.", "The integral of the spin density's size, which is 0.21 μB per atom, changes by −1.54% when squeezed and by +2.32% when stretched, so d ln m/d ln V is 0.96. The net moment changes by +0.012 and −0.009 μB per formula unit.", "Its elastic constants didn't settle whether the structure is mechanically stable, and these results are for it with its symmetry kept.", "The remaining notes are on the crystal's structure and ground state.", "The magnetic order is undecided, since a rougher run with opposed spins, which are slight within the atomic spheres, ended near or below parallel spins and wasn't followed up. DFT often gives a metal weak moments that the real one lacks, so this one's may not be real."]}, "run_times": {"this_property": ["r²SCAN relaxation in a fixed cell, 6 runs (6 atoms, 336 k-points, spin-polarised): from 55 s to 2.3 min (both of those: 2 steps) on 16 vCPUs (Intel Xeon), summing to 8.6 min."]}}